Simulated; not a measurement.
{"step": "NH2* + O* → NH* + OH*", "face": "δ-Ni₂Si(100)", "about": "Part of a network of reactions for the thermal atomic layer deposition of Ni2Si on itself. The slab was cut from the crystal at rev-vdW-DF2's lattice (a = 5.016, b = 3.715, c = 7.040 Å), and is 6.9 Å thick, with its lowest 44% of atoms held and Ni outermost. In rev-vdW-DF2 it had the lowest surface energy, by only 1 to 3%, of 57 endings of 9 low-index faces that aren't polar, each in its smallest cell, at chemical potentials midway between those of the film's equilibria with its two neighbouring solids. In rev-vdW-DF2's tests of this slab with Cl, CO and an adatom, a finer k-mesh than the energies' moved an energy of adsorption by up to 0.007 eV (0.5%), a wider cell (where the site was the same) by 0.009 eV (0.7%), and more held layers by 0.07 eV (5.0%), where the percentages are of those energies' mean size. The film is taken to be this form of the crystal, though it may grow in another, or be amorphous.", "method": "Plane-wave PAW DFT in our DFT code. rev-vdW-DF2 made the structures and vibrations, from starts that learned potentials proposed, and r²SCAN+rVV10, optB88-vdW and RPBE are single points on those structures. optB88-vdW is close kin to rev-vdW-DF2, so their agreement shows little, and RPBE has no dispersion, so it binds large fragments too weakly. A star marks what is adsorbed. Each fragment is alone in its cell on a clean face, where a film that grows is crowded and rough. Energies are electronic, with no zero-point energy unless they say so. The slab is Ni48Si24, with its lowest 32 atoms held, in a cell of 1.05 nm² by 22.5 Å, with a dipole correction. Its k-mesh is 2×2 shifted for structures and 3×3 for energies, which are extrapolated from a Gaussian smearing of 0.2 eV. Each energy had a search for lower electronic states. rev-vdW-DF2's also tested for a magnet, and the other methods have spin only where it found one. Wavenumbers are with the slab held still, so by the reduced mass the stretch of a bond to one of its atoms is too low, by up to about half where that atom is much the lighter. Reactants and products are each at their lowest found, and apart, from runs that aren't among those timed here. Atoms count as bonded within 1.22 times the sum of their covalent radii plus 0.1 Å, and hollows of different stacking aren't told apart.", "search": "The learned potential PET-MAD began 18 scans and 40 guesses with the bonds half made, and refined the lowest, which it also tried at 24 other places. Another learned potential climbed from 32 copies of the lowest tops. DFT tried 1 of the lowest paths, and a lower one may exist. Moves between sites and conformers are taken to be faster than the step. One calculator jumped between all these structures, which is the likely cause of any warning on its trajectory's energy.", "known_errors": ["Against 15 barriers of small molecules on Ru, Rh, Ir and NiAl, derived from measurements (three are those of functionals that match molecular beams, one of them RPBE), the mean absolute error was 0.41 eV (46% of the mean size) in rev-vdW-DF2, 0.50 (55%) in r²SCAN+rVV10, 0.35 (39%) in optB88-vdW and 0.16 (18%) in RPBE. On average rev-vdW-DF2 put the 7 from the gas 0.56 eV (77%) too low, the 5 splittings on the surface 0.29 eV (31%) too low and the 3 recombinations 0.28 eV (22%) too high. In rev-vdW-DF2, 29 differences between them of over 0.2 eV (0.87 on average) were 58% off, and 86% had the right sign. So rev-vdW-DF2 missed our pass mark (0.2 eV and 25%, with differences under 50% off and 85% right in sign). RPBE met it. Trends between faces are barely tested. No measured case had a halogen, a precursor or a large ligand, or was on Mo or a silicide.", "A random 162 steps were searched again on PET-MAD alone, about three times as hard and from another seed. In rev-vdW-DF2 its top was over 0.1 eV lower (about 14% of a typical barrier) in 24, and that much higher in 11. Only 10 of the lower ones were converged saddles that lead to the products, and those were at most 0.5 eV lower.", "As a test of the program alone, VASP made r²SCAN+rVV10 single points on the same structures for 1099 steps of smaller fragments without spin. Its barriers differed from our DFT code's by a mean 0.004 eV (0.6% of their mean size), and by at most 0.03."], "outcome": "The top is a saddle that was converged on DFT's forces, with a negative curvature along its mode. DFT relaxations from its two sides gave the structures before and after it. Those could stop at 0.05 eV/Å, so either may be a shelf and no true minimum.", "top_above_the_reactants_eV": {"rev-vdW-DF2": 0.84, "r²SCAN+rVV10": 0.88, "optB88-vdW": 0.84, "RPBE": 0.89, "range": "0.05 eV, 6% of their mean size (0.04 eV without RPBE)"}, "reaction_energy_eV": {"rev-vdW-DF2": 0.49, "r²SCAN+rVV10": 0.55, "optB88-vdW": 0.5, "RPBE": 0.52, "range": "0.06 eV, 12% of their mean size (0.06 eV without RPBE)", "signs": "agree"}, "rates": {"about": "By transition-state theory, at kT/h over the highest in free energy of the top and the two sides, with no tunnelling, diffusion or count of equivalent paths. Where two fragments meet, a constant is per site, and is to be multiplied by both coverages. The adsorbate's atoms vibrate harmonically on a rigid slab, with imaginary modes and those under 50 cm⁻¹ raised to that, which understates the entropy of what is loosely bound.", "°C": [200, 300, 400], "forward": {"rev-vdW-DF2_zero_point_change_to_the_top_eV": -0.1, "rev-vdW-DF2_prefactor_over_the_top_at_300_°C_per_s": "1.9e+13", "log10_rate_constant_per_s": {"rev-vdW-DF2": [5.3, 6.8, 7.8], "r²SCAN+rVV10": [4.8, 6.4, 7.5], "optB88-vdW": [5.2, 6.7, 7.8], "RPBE": [4.7, 6.3, 7.4], "range": [0.6, 0.5, 0.4], "range_without_RPBE": [0.5, 0.4, 0.3]}}, "backward": {"rev-vdW-DF2_zero_point_change_to_the_top_eV": -0.06, "rev-vdW-DF2_prefactor_over_the_top_at_300_°C_per_s": "2.1e+13", "log10_rate_constant_per_s": {"rev-vdW-DF2": [10.2, 10.8, 11.2], "r²SCAN+rVV10": [10.3, 10.9, 11.3], "optB88-vdW": [10.2, 10.8, 11.3], "RPBE": [9.9, 10.5, 11.0], "range": [0.4, 0.4, 0.3], "range_without_RPBE": [0.1, 0.1, 0.1]}}}, "in_rev-vdW-DF2": {"apart": {"NH2*": "N to 1 Ni and 1 Si", "O*": "O to 1 Ni and 1 Si", "NH*": "N to 2 Ni and 1 Si", "OH*": "O to 1 Ni and 1 Si"}, "along_the_path": {"before": {"eV_against_the_top_on_the_structures_mesh": -1.03, "parting_N1–H3_Å": 1.03, "forming_H3–O4_Å": 2.14, "bonded": "N to 1 Ni and 1 Si; O to 1 Ni and 1 Si"}, "top": {"eV_against_the_top_on_the_structures_mesh": 0.0, "parting_N1–H3_Å": 3.81, "forming_H3–O4_Å": 0.97, "bonded": "N to 1 Ni and 1 Si; O to 1 Ni and 1 Si"}, "after": {"eV_against_the_top_on_the_structures_mesh": -0.14, "parting_N1–H3_Å": 4.58, "forming_H3–O4_Å": 0.98, "bonded": "N to 1 Ni and 1 Si; O to 1 Ni and 1 Si"}}, "at_the_top": {"bonds_to_the_slab_Å": {"N1–Si(s)": [1.72], "N1–Ni(s)": [1.85], "O4–Si(s)": [1.73], "O4–Ni(s)": [2.03]}, "own_bonds_Å": {"N1–H2": 1.02, "H3–O4": 0.97}, "bader_charge_e": -1.9, "bader_charges_e": {"N1": -1.49, "H2": 0.38, "H3": 0.59, "O4": -1.37}, "work_function_eV": {"clean": 4.95, "with_it": 4.51}, "d_band_centre_of_the_bonded_atoms_when_clean_eV": -1.33, "largest_move_of_a_slab_atom_Å": 0.16, "wavenumbers_cm-1": "466i 141 145 246 389 482 546 661 707 786 3409 3650", "structure_Å": "N1 0.00 0.00 0.91; H2 0.31 -0.65 1.64; H3 -3.09 2.04 1.83; O4 -2.72 2.38 0.99; Si(s) -0.63 -0.52 -0.60; Ni(s) 1.10 1.23 0.08; Si(s) -3.21 2.00 -0.62; Ni(s) -1.56 3.76 0.07"}}, "notes_on_the_results": {"doubts": ["The minimum just before the top, with the reactants side by side, lies 0.18 eV below them apart, so the barrier from there is that much higher."]}, "run_times": ["a search for a fragment's poses with the learned potential PET-MAD (75 atoms): 72 s on 16 vCPUs (AMD EPYC).", "a search for a step's saddles with the learned potential PET-MAD (76 atoms): 543 s on 16 vCPUs (Intel Xeon).", "rev-vdW-DF2 search for a saddle and its ends in our DFT code, with the learned potential PET-MAD choosing the steps (76 atoms): 588 s on 16 vCPUs (Intel Xeon).", "rev-vdW-DF2 relaxation of a slab in our DFT code (72 atoms): 23 s on 16 vCPUs (AMD EPYC).", "rev-vdW-DF2 single point on a slab in our DFT code, with a search for lower electronic states, 3 runs (72 to 76 atoms): 21 to 543 s each on 16 vCPUs (AMD EPYC, Intel Xeon).", "r²SCAN+rVV10 single point on a slab in our DFT code, with a search for lower electronic states, 2 runs (72 to 76 atoms): 89 to 158 s each on 16 vCPUs (AMD EPYC, Intel Xeon).", "optB88-vdW single point on a slab in our DFT code, with a search for lower electronic states, 2 runs (72 to 76 atoms): 32 to 67 s each on 16 vCPUs (AMD EPYC, Intel Xeon).", "RPBE single point on a slab in our DFT code, with a search for lower electronic states, 2 runs (72 to 76 atoms): 26 to 48 s each on 16 vCPUs (AMD EPYC, Intel Xeon).", "searches for saddles and their ends with a learned potential, and not DFT (76 atoms): 24 s on one shared H100.", "rev-vdW-DF2 force constants of an adsorbate by finite differences in our DFT code (76 atoms): 435 s on 16 vCPUs (Intel Xeon)."]}